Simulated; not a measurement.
{"formula": "LiNbO3", "space_group": "R-3", "property": "point defect", "of": {"defect": "interstitial Nb"}, "method": {"name": "r²SCAN supercell at one k-point, searched from several starting structures in PBEsol, corrected for its size, and set against HSE06's band edges", "program": "VASP 6.6.1, with our DFT code for the band edges and the permittivity, and pydefect 0.10.1 for the correction", "known_error": "This sort of defect wasn't checked systematically, but donors' levels deeper than 0.1 eV were 0.4 eV from measured ones on average, and anion vacancies' 0.6 eV; formation energies were 0.5 eV off for Schottky and Frenkel pairs, nearly all in halides, and a like calculation of neutral oxygen vacancies was 0.8 eV off."}, "notes": ["Charges from +5 to −1 were calculated, in a supercell of 80 atoms whose images lie 10.4 Å apart. There, at one mean-value k-point, away from Γ, VASP relaxed 19 defect structures with PBEsol, and then, with r²SCAN, the best at each charge that the defect held. A relaxation stops, often at its first step in the second functional, once it is predicted to gain under 4 meV more in the first or 8 meV in the second, and that gain is counted. One that runs out of steps may have up to 50 meV left. The size correction (after Kumagai and Oba) uses a static permittivity of 11 to 27 by axis.", "Each charge's spin was chosen at a k-point that splits degenerate levels, and in PBEsol unless another came close there, so a higher one may be the true one. Only its likeliest places were calculated, so a lower one may have been missed. Only the nearest neighbours are listed, so longer bonds may be left out.", "The remaining notes are on the crystal's structure and ground state.", "A real form can lie above another if it is made at high pressure or temperature. DFT can also misrank two forms, as r²SCAN puts rutile above anatase, and hcp Co above bcc.", "In a wide-gap oxide of Ti, V, Nb, Ta, Mo or W, the gap in r²SCAN is typically 0 to 15% below the measured edge of absorption, by our tests."], "caution": "Some of these results are doubtful; see the notes after them.", "values": {"stable_charges": null, "transition_levels": null}, "structure": {"cell": {"a": 5.209, "c": 14.218}, "sites": [["Li", "6c", 0, 0, 0.1432], ["Nb", "6c", 0, 0, 0.3562], ["O", "18f", 0.0289, 0.3173, 0.2556]], "relaxed_in": "r²SCAN", "starting_structure": "a measured one from the Crystallography Open Database"}, "ground_state": {"method": "r²SCAN", "program": "our DFT code", "energy_above_hull_meV_per_atom": 31, "magnetic_order": "none"}, "notes_on_the_results": {"notes": ["The band edges are HSE06's, by our DFT code, 5.5 eV apart. Aligned by the mean electrostatic potential, HSE06's valence-band top lies 0.72 eV below r²SCAN's, and its conduction-band bottom 0.42 eV above r²SCAN's, whose gap is 4.36 eV with the supercell's settings. Unless it is said below, a deep level stays put while those edges move, so its depth changes by that edge's shift.", "The defect's levels aren't settled, since at a charge of +5 and +4 the whole cell rearranged. Started from the same rearrangement, the perfect supercell gains nothing that matters in PBEsol, so the rearrangement is the defect's own, and reaches too far for this cell.", "The study goes on without counting those runs of the defect, so none of the numbers below is settled. As the Fermi level rises through the gap, the defect's charge goes from +5 to +4, then +3, then +1, then 0, then −1. (+5/+4) lies 2.52 eV above the valence-band top and 2.97 eV below the conduction-band bottom. (+4/+3) lies 2.93 eV above the valence-band top and 2.56 eV below the conduction-band bottom. (+3/+1) lies 3.65 eV above the valence-band top and 1.84 eV below the conduction-band bottom. It takes more than one electron at once, but there the charge +2 lies 0.06 eV higher, so near that a negative U isn't shown. (+1/0) lies 4.06 eV above the valence-band top and 1.44 eV below the conduction-band bottom. (0/−1) lies 4.39 eV above the valence-band top and 1.11 eV below the conduction-band bottom.", "At a charge of +3, it has 5 O at 1.90 to 2.32 Å, and one Li atom has moved 1.9 Å away from it. At a charge of +4, with one unpaired electron and 65% of the atoms' spin on one Nb, it has 6 O at 2.04 Å. At a charge of +1, it has 6 O at 2.05 to 2.25 Å. At a charge of +5, it has 6 O at 2.00 Å. At a charge of 0, with one unpaired electron and 71% of the atoms' spin on two Nb, it has 6 O at 2.07 to 2.23 Å.", "Formation energy, not settled: 0.52 eV with the Fermi level in mid-gap (−13.00 eV at the valence-band top and 2.72 eV at the conduction-band bottom), under the conditions of growth that favour the defect most, with a chemical potential, counted from the element at 0 K, of −1.72 eV for Nb, in equilibrium with solid Li₃NbO₄ from the Materials Project, solid LiNb₃O₈ from the Materials Project and solid LiNbO₂ from the Materials Project. Under the conditions that favour it least, it costs 5.71 eV more. Where the energy is below zero, the defect would form until it had moved the Fermi level. These energies put the crystal 4 meV per atom above its competing phases of other formulas, which is within the functional's error, so it is taken as level with them, which narrows the chemical potentials' range or fixes them.", "At a charge of +3 the defect can capture a hole from the valence-band top, which frees 2.93 eV. Its luminescence isn't settled, since its levels aren't, so these numbers are only for information. The atoms then rearrange, by 49.4 amu^½ Å in mass-weighted distance, and give 0.62 eV to phonons, so the emission peaks at 2.32 eV. An atom moves by 1.5 Å or more, so that distance is too long if a like site lies nearer. By the forces that set off that motion, the phonons' mean energy is 50 meV, and so the Huang–Rhys factor is 12. That makes the band 0.41 eV wide at half its height in the cold, and 0.48 eV at 300 K. The two states' parabolas cross 2.2 eV up, which is the classical barrier to capture without light. Any error in HSE06's gap passes into these energies.", "At a charge of +5 and +4 at least one starting structure didn't settle, or rearranged the whole cell, and is left out. Where Nb has a partly filled d or f shell, its levels are less sure, since r²SCAN misplaces such a shell. At a charge of +5 the correction for the cell's size is 3.8 eV. It takes the charge as a point, and hasn't been tested here at so high a charge, so what rests on that state is less sure than usual.", "These further numbers aren't settled. States at a charge of +5 and +4 aren't counted, since the whole cell rearranged. If they are counted, then by r²SCAN's own states, at +5, +4, +3, +2, +1, 0 and −1, (+5/+4) lies 2.19 eV below the conduction-band bottom, and (+4/+1) lies 1.47 eV below the conduction-band bottom. The formation energy in mid-gap is then −1.89 eV, under the conditions of growth that favour the defect most.", "The remaining notes are on the crystal's structure and ground state.", "The crystal lies 31 meV per atom above another structure of this formula, a measured one (COD 2101175) in space group R3c."]}, "run_times": {"this_property": ["Our DFT code, r²SCAN single point (10 atoms, 98 k-points): 4 s on 4 vCPUs (AMD EPYC).", "Our DFT code, HSE06 single point with band energies (10 atoms, 4×4×4 k-mesh, bands at 3 k-points): 20 s on 16 vCPUs (AMD EPYC).", "Our DFT code, r²SCAN single point with band energies (10 atoms, 196 k-points, bands at 4 k-points): 6 s on 4 vCPUs (AMD EPYC).", "Our DFT code, r²SCAN DFPT Γ-point phonons, permittivity and Born charges with their ground state (10 atoms, 98 k-points, further k-points of its own for the field's response): 13 s on 16 vCPUs (AMD EPYC).", "pydefect, finite-size charge corrections, 30 runs: 2 to 4 s each on 4 vCPUs, summing to 74 s.", "Its runs, timed or not, include those on the perfect crystal, and any on an element, but not those behind its hull of competing phases."]}}